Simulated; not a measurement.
{"series": "Knocking atoms off a rearranged form of amorphous Al₂O₃ with OH, then modified (OH replaced by Cl: 6 in the cell, or 5.4 per nm²), along the normal", "what_changes": "the kicked atoms", "about": "These values are gathered from the members' own records, and the series may have further members that aren't given here. A pair of members is compared in the methods that have both. The methods disagree on it if two put it in opposite orders, each by more than any stated margin, and it's otherwise too close to tell if one is within that margin. Signs are counted likewise. A percentage is null where the mean size is within the margin. Agreement between methods doesn't show that they're right.", "quantities": [{"quantity": "the least kick that takes it off, in eV", "methods_and_checks": ["Molecular dynamics in r²SCAN in VASP, on few k-points, with each threshold found to within 3%. Where surfaces are compared, each has one site, chosen for its few bonds to the host, and beside a foreign atom if any is. It needn't be the easiest site. A group's atoms all get the same velocity, and the threshold for a recoil of just one of them could be quite different. A sample was searched again in other functionals. Three thresholds in r²SCAN were checked against electron-beam damage. A threshold's largest part is the energy to free an atom, which was checked by 24 elements' cohesive energies, without zero-point or spin–orbit terms. In r²SCAN those are a mean of 0.36 eV (6%) off, and the differences between elements 0.51 eV (25%), of which 94% have the right sign. The three thresholds meet the marks that were set beforehand, and those differences miss theirs, of 20%. Neither check has a surface of this sort, so it's unchecked."], "members": [{"member": "AlCl from atom 76, with 4 bonds to Al and O", "note": "A weaker kick tears the group apart, so this doesn't show how strongly its leading atom is held. Its own record lists doubts.", "r²SCAN": 28.1, "PBEsol": 26.6, "RPBE": 22.0}, {"member": "AlCl₂ from atom 88, with 2 bonds to O", "note": "Its own record lists doubts.", "r²SCAN": 23.1}]}, {"quantity": "the frozen removal energy, in eV", "methods_and_checks": ["In VASP, on few k-points. The energy to take the kicked atoms far away with every atom frozen, theirs and the slab's, as single points on the r²SCAN structure. The slab and the free atoms are each neutral, and each the lowest that a few starting spins led to. The other methods start from r²SCAN's electronic states, and only rVV10 has long-range dispersion. Nothing relaxes, so it's more than a desorption energy. It can't be measured."], "members": [{"member": "AlCl from atom 76, with 4 bonds to Al and O", "note": "Its own record lists doubts.", "r²SCAN": 12.27, "r²SCAN+rVV10": 12.59, "PBEsol": 11.69, "RPBE": 10.2, "HSE06": 12.16}, {"member": "AlCl₂ from atom 88, with 2 bonds to O", "note": "Its own record lists doubts.", "r²SCAN": 8.02, "r²SCAN+rVV10": 8.38, "PBEsol": 7.67, "RPBE": 6.51, "HSE06": 7.95}], "agreement": {"margin": 0.1, "all methods": {"on_each_member's_sign": {"agree": 2, "disagree": 0}, "on_each_pair's_order": {"agree": 1, "disagree": 0}}, "r²SCAN+rVV10 against r²SCAN": {"on_each_member's_sign": {"agree": 2, "disagree": 0}, "on_each_pair's_order": {"agree": 1, "disagree": 0}, "mean_difference": 0.34, "mean_absolute_difference_as_percent_of_the_mean_size": 3.4, "mean_absolute_difference_in_changes_between_members_as_percent_of_their_mean_size": 0.9}, "PBEsol against r²SCAN": {"on_each_member's_sign": {"agree": 2, "disagree": 0}, "on_each_pair's_order": {"agree": 1, "disagree": 0}, "mean_difference": -0.465, "mean_absolute_difference_as_percent_of_the_mean_size": 4.6, "mean_absolute_difference_in_changes_between_members_as_percent_of_their_mean_size": 5.4}, "RPBE against r²SCAN": {"on_each_member's_sign": {"agree": 2, "disagree": 0}, "on_each_pair's_order": {"agree": 1, "disagree": 0}, "mean_difference": -1.79, "mean_absolute_difference_as_percent_of_the_mean_size": 17.6, "mean_absolute_difference_in_changes_between_members_as_percent_of_their_mean_size": 13.2}, "HSE06 against r²SCAN": {"on_each_member's_sign": {"agree": 2, "disagree": 0}, "on_each_pair's_order": {"agree": 1, "disagree": 0}, "mean_difference": -0.09, "mean_absolute_difference_as_percent_of_the_mean_size": 0.9, "mean_absolute_difference_in_changes_between_members_as_percent_of_their_mean_size": 0.9}}}]}